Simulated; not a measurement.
{"material": "amorphous SiO₂/largely crystalline HfO₂ with an oxide layer of 75% Eu and 25% Ga", "family": "dipole layers between amorphous silica and largely crystalline hafnia", "design": {"dopant": "Ga", "codopant": "Eu", "share": 75}, "added_cations_1e14_per_cm2": {"Eu": 5.44, "Ga": 1.81}, "method": "Learned potentials made this structure. NEP89 quenched the two films, and PET-MAD relaxed them, and then, with every mass set to 25 u, melted the middle of the stack at 5000 K, held it at 3200 K for 4.5 ps, cooled it to 1400 K in 9 ps and then to 100 K, and relaxed it. r²SCAN in VASP at 420 eV (PAW, Γ point, dipole correction) then relaxed it for up to 12 steps, towards 0.12 eV/Å. Atoms tagged 0 stayed where the potentials put them, and those tagged 2 moved as one body. A threshold shift is the vacuum step of a blank, which is the same stack with a layer of HfO₂, less this stack's. The learned potential is poor for open 4f shells, so it melted Y in place of Eu, and only the DFT relaxation tells the two apart. There Eu is trivalent, with its 4f electrons held in the core, so their levels are left out of the gap. Our DFT code has no PAW file of Eu, Gd or Yb with 4f in the core, so VASP calculated these cells. The undoped ones are our DFT code's.", "check_against_measurements": "This method missed its check: for six elements, differences between mean shifts were 0.32 V off, where 0.25 was allowed and predicting no change gives 0.44. That supports a large change's direction, and not its size. The other quantities are unchecked. No measured shift was compared for Eu. No measured shift was compared for Ga.", "limits": "There is no silicon channel, gate metal or fixed charge, and the layer was put at the interface by hand. The potentials have no explicit long-range electrostatics. PET-MAD's energies favour large dipoles more than r²SCAN's do, so it probably exaggerates differences between layers. The slab's free faces can set its gap. The melt's height is fixed by an assumed volume for each oxide, which the added thickness mostly repeats.", "note": "This is one small glass. Its step scatters from glass to glass by 0.6 to 1.2 V, depending on the layer, so only the mean of many is a prediction. A state's shares are of its weight inside VASP's PAW spheres, and another division would give other shares.", "zero_of_the_shifts": "The blank only adds HfO₂ to HfO₂, which should shift nothing, yet its vacuum step lies 0.26 ± 0.05 V from that of the stack with no layer, for an unknown cause. So the zero of these shifts is unsure by about that much, and those from the blank were mostly more negative than the measured ones.", "threshold_shift_of_all_cells_V": {"mean": -0.338, "standard_error": 0.074, "cells": 128, "mean_from_the_stack_with_no_layer": -0.073}, "r2SCAN": {"vacuum_step_hafnia_less_silica_eV": -2.147, "slab_gap_eV": 4.068, "highest_filled_state_shares": {"Si": 0.0, "O": 0.87, "Hf": 0.05, "Ga": 0.0, "Eu": 0.09}, "lowest_empty_state_shares": {"Si": 0.0, "O": 0.14, "Hf": 0.85, "Ga": 0.0, "Eu": 0.0}, "threshold_shift_V": -0.158, "largest_force_left_eV_per_angstrom": 0.119, "dopants": {"Eu": {"effective_coordination_number": 5.72, "oxygen_bond_angstrom": 2.317, "share_of_its_oxygens_on_Si": 0.44, "share_of_its_oxygens_on_Hf": 0.56}, "Ga": {"effective_coordination_number": 3.9, "oxygen_bond_angstrom": 1.858, "share_of_its_oxygens_on_Si": 0.5, "share_of_its_oxygens_on_Hf": 0.5}}, "Si_O_Si_bridges": 43, "oxygens_on_one_Si": 11, "O_O_bonds": 0}, "structure_from_the_learned_potentials": {"cell_angstrom": [10.5, 10.5, 29.0], "elements": "Si O Si Si Si O O Si O O Si O O O O O Si O Si O O O O Si O Si Si O O O O Si O O O Si Si Si O O O Si Si Si Si O Si O O O O O O Si O O Si O O O O O O O O O Si O O Si O O Hf Hf O O O O Hf O Hf O O O O O O O Hf O O O O Hf Hf O O O Hf Hf O O Hf Hf O O O Hf O O O O O O O Hf Hf O Hf O O O O O O O O Hf O Hf O Hf Hf O O Hf O Hf O Hf O Hf Hf O O O Ga O Eu O O O Ga O O O Eu Eu Eu Eu O Eu O O", "tags": "00010100000110000111010101100011010000111011011010101100001101001110101121222121112211121121222212212221221122112221221111221112121121122122111111111111111111111111", "positions_angstrom": [[4.517, 4.554, 6.126], [3.075, 4.313, 6.819], [4.161, 9.939, 6.143], [7.345, 8.268, 12.145], [8.043, 7.101, 6.208], [4.22, 0.581, 10.204], [4.951, 3.144, 5.469], [3.866, 0.668, 8.624], [1.1, 3.578, 8.486], [8.564, 9.489, 8.574], [5.426, 1.963, 6.486], [8.542, 0.314, 10.834], [8.344, 2.221, 12.235], [9.339, 2.092, 8.214], [1.422, 2.11, 6.378], [8.844, 5.83, 5.612], [1.598, 0.598, 6.959], [7.755, 6.327, 15.771], [3.659, 0.574, 11.74], [8.24, 8.216, 10.815], [9.036, 8.365, 6.27], [3.687, 7.688, 10.684], [6.899, 2.22, 7.052], [0.924, 3.195, 13.46], [2.257, 0.732, 8.437], [4.898, 6.681, 10.845], [9.024, 9.466, 10.113], [7.51, 6.721, 7.706], [4.508, 1.939, 7.84], [8.569, 0.456, 6.317], [1.025, 2.37, 14.806], [0.83, 9.624, 11.822], [5.689, 4.797, 7.232], [3.848, 1.616, 14.95], [2.621, 10.382, 5.923], [6.006, 6.187, 8.005], [9.541, 4.578, 6.327], [8.461, 1.982, 6.832], [6.191, 1.788, 14.188], [5.69, 6.066, 9.59], [0.131, 9.311, 10.38], [9.264, 9.726, 7.107], [4.728, 2.377, 13.852], [3.608, 4.946, 13.243], [1.624, 3.633, 6.933], [10.01, 10.135, 12.755], [8.447, 0.57, 12.494], [5.227, 0.574, 5.671], [4.254, 5.516, 11.863], [0.638, 4.596, 6.068], [4.089, 2.027, 12.373], [5.017, 7.252, 7.284], [2.08, 0.159, 11.642], [7.564, 7.674, 14.873], [9.304, 4.631, 7.961], [4.519, 5.859, 5.134], [5.155, 7.275, 5.657], [0.322, 10.137, 7.152], [5.929, 7.512, 11.861], [8.436, 8.884, 15.514], [6.736, 7.377, 5.274], [8.066, 7.433, 13.344], [4.384, 8.617, 5.236], [4.37, 9.854, 7.782], [1.361, 8.392, 12.685], [9.65, 3.676, 10.393], [9.659, 3.083, 11.895], [8.979, 3.137, 5.811], [4.766, 4.028, 13.964], [10.008, 3.449, 8.846], [4.291, 9.998, 12.812], [2.224, 4.145, 13.146], [3.663, 2.954, 22.345], [2.049, 6.68, 19.787], [8.907, 1.543, 21.86], [3.666, 1.582, 23.82], [1.916, 4.072, 22.043], [3.502, 4.427, 16.61], [0.165, 2.957, 22.341], [7.244, 2.705, 20.192], [5.414, 1.389, 19.794], [3.643, 7.986, 20.089], [5.412, 1.543, 21.859], [3.661, 6.842, 23.79], [1.762, 10.24, 18.062], [0.156, 7.499, 20.169], [3.774, 5.476, 19.931], [1.918, 9.329, 22.031], [5.464, 6.777, 19.677], [1.869, 2.429, 18.042], [7.164, 4.402, 23.864], [7.132, 5.504, 19.975], [3.66, 4.4, 23.866], [0.167, 8.212, 22.312], [5.412, 5.55, 23.429], [8.912, 4.069, 22.049], [1.794, 7.779, 18.103], [3.67, 9.638, 23.85], [8.917, 0.287, 23.437], [0.139, 8.972, 17.517], [5.412, 4.07, 22.053], [0.166, 4.402, 23.858], [7.167, 8.208, 22.316], [3.717, 4.018, 18.529], [0.163, 6.842, 23.783], [5.409, 6.797, 21.837], [3.57, 2.605, 20.194], [8.754, 6.768, 19.763], [5.421, 9.326, 22.034], [1.916, 6.802, 21.833], [9.097, 5.221, 18.372], [0.036, 2.875, 20.093], [7.161, 1.584, 23.821], [0.168, 9.64, 23.85], [0.166, 1.583, 23.81], [9.046, 1.266, 19.69], [3.668, 8.209, 22.313], [7.161, 6.842, 23.792], [7.16, 4.007, 18.53], [5.52, 5.342, 18.156], [7.111, 0.234, 19.549], [9.215, 10.416, 18.032], [8.908, 6.798, 21.834], [7.17, 9.639, 23.855], [6.979, 3.924, 16.501], [8.638, 0.853, 14.226], [3.916, 0.154, 19.297], [1.915, 5.55, 23.422], [0.544, 9.991, 15.784], [7.161, 2.956, 22.346], [0.223, 0.287, 20.129], [7.358, 9.441, 18.034], [8.914, 5.55, 23.424], [8.798, 7.909, 18.085], [5.607, 8.375, 18.273], [5.419, 0.288, 23.438], [1.92, 1.546, 21.858], [0.169, 3.688, 18.168], [8.916, 9.327, 22.032], [1.919, 0.288, 23.435], [3.393, 6.214, 14.25], [1.985, 1.085, 19.66], [3.59, 8.892, 17.894], [7.202, 8.026, 20.203], [8.862, 2.574, 18.002], [10.026, 4.096, 13.165], [9.377, 5.978, 16.562], [0.567, 2.257, 12.134], [5.336, 5.662, 15.975], [5.964, 7.959, 14.921], [7.25, 9.828, 12.734], [6.658, 0.238, 16.658], [9.698, 9.913, 14.622], [1.632, 5.072, 18.602], [3.85, 7.113, 16.879], [0.118, 7.302, 16.252], [5.377, 10.214, 14.882], [3.397, 8.009, 12.781], [2.144, 1.072, 16.128], [2.026, 6.083, 16.297], [5.388, 2.768, 18.368], [7.711, 2.024, 15.841], [3.668, 9.828, 16.175], [0.102, 4.589, 16.343]]}, "structure_after_r2SCAN": {"cell_angstrom": [10.5, 10.5, 29.0], "elements": "Si O Si Si Si O O Si O O Si O O O O O Si O Si O O O O Si O Si Si O O O O Si O O O Si Si Si O O O Si Si Si Si O Si O O O O O O Si O O Si O O O O O O O O O Si O O Si O O Hf Hf O O O O Hf O Hf O O O O O O O Hf O O O O Hf Hf O O O Hf Hf O O Hf Hf O O O Hf O O O O O O O Hf Hf O Hf O O O O O O O O Hf O Hf O Hf Hf O O Hf O Hf O Hf O Hf Hf O O O Ga O Eu O O O Ga O O O Eu Eu Eu Eu O Eu O O", "tags": "00010100000110000111010101100011010000111011011010101100001101001110101121222121112211121121222212212221221122112221221111221112121121122122111111111111111111111111", "positions_angstrom": [[4.517, 4.554, 6.126], [3.075, 4.313, 6.819], [4.161, 9.939, 6.143], [7.376, 8.242, 12.104], [8.043, 7.101, 6.208], [4.237, 0.586, 10.194], [4.951, 3.144, 5.469], [3.866, 0.668, 8.624], [1.1, 3.578, 8.486], [8.564, 9.489, 8.574], [5.426, 1.963, 6.486], [8.583, 0.3, 10.824], [8.346, 2.198, 12.22], [9.339, 2.092, 8.214], [1.422, 2.11, 6.378], [8.844, 5.83, 5.612], [1.598, 0.598, 6.959], [7.748, 6.291, 15.719], [3.705, 0.568, 11.731], [8.29, 8.195, 10.79], [9.036, 8.365, 6.27], [3.7, 7.682, 10.661], [6.899, 2.22, 7.052], [0.93, 3.172, 13.388], [2.257, 0.732, 8.437], [4.911, 6.674, 10.828], [9.06, 9.454, 10.096], [7.51, 6.721, 7.706], [4.508, 1.939, 7.84], [8.569, 0.456, 6.317], [1.034, 2.33, 14.721], [0.851, 9.59, 11.807], [5.689, 4.797, 7.232], [3.915, 1.569, 14.926], [2.621, 10.382, 5.923], [6.006, 6.187, 8.005], [9.541, 4.578, 6.327], [8.461, 1.982, 6.832], [6.249, 1.822, 14.165], [5.69, 6.04, 9.583], [0.171, 9.314, 10.351], [9.264, 9.726, 7.107], [4.772, 2.363, 13.833], [3.604, 4.924, 13.22], [1.624, 3.633, 6.933], [10.044, 10.114, 12.741], [8.47, 0.546, 12.478], [5.227, 0.574, 5.671], [4.268, 5.525, 11.869], [0.638, 4.596, 6.068], [4.105, 2.032, 12.362], [5.017, 7.252, 7.284], [2.129, 0.108, 11.694], [7.543, 7.622, 14.815], [9.304, 4.631, 7.961], [4.519, 5.859, 5.134], [5.155, 7.275, 5.657], [0.322, 10.137, 7.152], [5.961, 7.499, 11.816], [8.327, 8.887, 15.46], [6.736, 7.377, 5.274], [8.094, 7.398, 13.302], [4.384, 8.617, 5.236], [4.37, 9.854, 7.782], [1.33, 8.325, 12.659], [9.619, 3.692, 10.381], [9.646, 3.071, 11.864], [8.979, 3.137, 5.811], [4.757, 4.012, 13.956], [10.008, 3.449, 8.846], [4.389, 10.011, 12.776], [2.221, 4.134, 13.092], [3.645, 2.966, 22.278], [2.029, 6.688, 19.73], [8.889, 1.555, 21.792], [3.648, 1.593, 23.752], [1.898, 4.083, 21.975], [3.461, 4.342, 16.61], [0.147, 2.969, 22.273], [7.211, 2.729, 20.162], [5.413, 1.394, 19.742], [3.614, 7.997, 20.034], [5.394, 1.555, 21.792], [3.643, 6.853, 23.723], [1.766, 10.186, 18.07], [0.139, 7.537, 20.103], [3.753, 5.507, 19.901], [1.9, 9.34, 21.964], [5.431, 6.781, 19.616], [1.813, 2.387, 18.041], [7.146, 4.414, 23.796], [7.112, 5.545, 19.921], [3.642, 4.411, 23.798], [0.149, 8.223, 22.244], [5.394, 5.561, 23.362], [8.894, 4.08, 21.981], [1.765, 7.746, 18.037], [3.652, 9.649, 23.782], [8.899, 0.299, 23.37], [0.112, 8.934, 17.519], [5.394, 4.081, 21.986], [0.148, 4.414, 23.79], [7.149, 8.22, 22.248], [3.728, 4.026, 18.521], [0.145, 6.853, 23.716], [5.391, 6.808, 21.77], [3.566, 2.606, 20.145], [8.737, 6.785, 19.716], [5.403, 9.338, 21.967], [1.898, 6.813, 21.766], [9.103, 5.219, 18.383], [-0.004, 2.9, 20.088], [7.143, 1.595, 23.753], [0.15, 9.651, 23.782], [0.148, 1.594, 23.743], [9.039, 1.264, 19.669], [3.65, 8.221, 22.245], [7.143, 6.854, 23.724], [7.144, 4.02, 18.53], [5.488, 5.299, 18.163], [7.11, 0.258, 19.568], [9.208, 10.395, 18.043], [8.89, 6.81, 21.766], [7.152, 9.65, 23.787], [7.009, 3.956, 16.516], [8.65, 0.802, 14.192], [3.93, 0.163, 19.242], [1.897, 5.561, 23.354], [0.508, 9.933, 15.796], [7.143, 2.967, 22.279], [0.223, 0.317, 20.091], [7.348, 9.442, 18.083], [8.896, 5.561, 23.356], [8.758, 7.91, 18.052], [5.599, 8.384, 18.238], [5.401, 0.299, 23.371], [1.902, 1.557, 21.79], [0.172, 3.673, 18.184], [8.898, 9.338, 21.964], [1.901, 0.299, 23.368], [3.38, 6.169, 14.259], [1.994, 1.059, 19.621], [3.571, 8.868, 17.872], [7.19, 8.051, 20.15], [8.863, 2.57, 18.019], [10.031, 4.075, 13.133], [9.339, 5.906, 16.538], [0.571, 2.248, 12.052], [5.346, 5.611, 15.92], [5.93, 7.849, 14.83], [7.276, 9.796, 12.7], [6.673, 0.269, 16.733], [9.684, 9.834, 14.593], [1.615, 5.045, 18.613], [3.852, 7.042, 16.968], [0.031, 7.28, 16.244], [5.486, 10.181, 14.874], [3.426, 8.013, 12.799], [2.156, 1.045, 16.102], [1.993, 6.055, 16.247], [5.387, 2.768, 18.33], [7.816, 2.032, 15.858], [3.688, 9.747, 16.136], [0.057, 4.505, 16.34]]}, "run_times": ["melt and quench of 2 cells with the learned potential PET-MAD, 64 runs (164 atoms): 2,820 to 4,438 s each on 4 vCPUs (AMD EPYC, Intel Xeon).", "r²SCAN relaxation in VASP, 128 runs (164 atoms): 998 to 4,667 s each on 16 vCPUs (AMD EPYC, Intel Xeon).", "HSE06 single point in VASP, 4 runs (164 atoms): 1,735 to 1,908 s each on 16 vCPUs (AMD EPYC, Intel Xeon)."]}